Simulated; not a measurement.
{"formula": "Ba2YCu3O7", "space_group": "Pmmm", "property": "sound speeds, the Debye temperature, and rough estimates of the thermal conductivity", "method": {"name": "Christoffel's equation for sound, starting from the crystal as relaxed in LAK", "program": "VASP 6.6.1", "run_in": "LAK", "by_quantity": ["Debye temperature, longitudinal speed of sound, transverse speed of sound: LAK, from the elastic constants"], "in_general": "The elastic constants, from strained cells in the ground state's own method, give the speeds and the Debye temperature. Cahill's model gives the conductivity of a glass, and Slack's formula a rough one for the crystal, with no scattering calculated and the anharmonicity guessed from Poisson's ratio. In our test on 51 measured crystals, with r²SCAN's elastic constants, Slack's was typically off by a factor of 2.6, either way. The ground state's own program gives the stresses. Our own scripts fit the elastic constants to them, and apply the published formulas.", "caveats": ["The ground state's runs didn't search the filling of the open d or f shell, so a state of lower energy, perhaps with a gap, may have been missed."]}, "structure": {"cell": {"a": 3.864, "b": 3.918, "c": 11.865}, "sites": [["Ba", "2q", 0, 0, 0.3172], ["Y", "1a", 0, 0, 0], ["Cu", "1h", 0.5, 0.5, 0.5], ["Cu", "2t", 0.5, 0.5, 0.1442], ["O", "1d", 0.5, 0, 0.5], ["O", "2r", 0, 0.5, 0.1209], ["O", "2s", 0.5, 0, 0.1212], ["O", "2t", 0.5, 0.5, 0.3428]], "relaxed_in": "LAK", "starting_structure": "a measured one from the Crystallography Open Database"}, "values": {"longitudinal_sound_speed_of_a_polycrystal_in_km/s": 5.63, "shear_sound_speed_of_a_polycrystal_in_km/s": 3.12, "Debye_mean_of_the_sound_speeds_in_km/s": 3.43, "highest_sound_speed_in_any_direction_in_km/s": 6.67, "lowest_sound_speed_in_any_direction_in_km/s": 2.63, "acoustic_impedance_of_a_polycrystal_in_MRayl": 34.7, "Debye_temperature_from_the_elastic_constants_in_K": 425, "least_lattice_thermal_conductivity_at_300_K_by_Cahill's_model_in_W/(m_K)": 1.0, "lattice_thermal_conductivity_at_300_K_by_Slack's_formula_in_W/(m_K)": null}, "notes_on_the_results": {"notes": ["Sound, from the elastic constants by VASP's LAK: in a polycrystal 5.63 km/s lengthwise and 3.12 in shear, from a bulk modulus of 115 GPa, a shear modulus of 60.0 GPa and a density of 6.16 g/cm³. Its acoustic impedance is 34.7 MRayl.", "The three waves' speeds in km/s are 6.06, 3.90 and 2.63 along a; 6.38, 3.90 and 2.95 along b; 4.72, 2.95 and 2.63 along c. Over all directions they range from 2.63 to 6.67.", "Debye temperature: 425 K, from a mean speed of 3.43 km/s, which is over the single crystal's directions and weights the slowest waves most.", "Cahill's model gives 1.00 W/(m K) at 300 K for the conductivity that its lattice would have as a glass, which is roughly the least that it could have.", "In LAK it is a metal, whose electrons carry and scatter heat, so Slack's estimate is left out."]}, "run_times": {"this_calculation": ["The learned potential PET-OMat, finite-difference Hessian to precondition DFT's relaxation, 7 runs (26 atoms): 15 to 16 s each on 4 vCPUs (AMD EPYC), summing to 1.8 min.", "VASP, LAK relaxation in a fixed cell for the elastic constants, 7 runs (26 atoms, 10×10×10 k-mesh, spin-polarised): from 2.2 h to 6.7 h (both of those: 4 steps) on 32 vCPUs, summing to 38 h.", "Together these used 1214 vCPU-hours."]}}